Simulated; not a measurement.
{"formula": "TmFe2Si2", "space_group": "I4/mmm", "property": "surface energy and work function", "of": {"face": "(1 0 1)", "termination": "half a plane of Tm, with Fe at 0.90 Å beneath it as cut"}, "method": {"name": "r²SCAN on a slab", "program": "our DFT code", "known_error": "In our r²SCAN tests on four faces of Fe and Ni, work functions were 0.25 to 1.0 eV too low, and Fe's mean surface energy matched measurement; other magnets' are untested."}, "notes": ["The slab was started in the crystal's magnetic order, and no other was tried at the face.", "The surface stress is rough: in our test on one face of a metal, it went from 0.8 to 1.9 N/m with the mesh and the thickness.", "The moments are sizes, for each element's outermost atoms, however deep those lie. Each is within a sphere whose radius is about 0.4 of its atom's shortest bond, so a change in that bond at the face changes the value by that alone.", "The cut leaves half of one plane on each side, and a face that ends in a whole plane can have very different values.", "The cut breaks 18.9 Tm–Fe (3.23 Å), 18.9 Tm–Si (2.94 Å), 9.4 Fe–Fe (2.70 Å) and 9.4 Fe–Si (2.38 Å) bonds per nm², for the two new faces together.", "The slab is bare and stoichiometric. A learned potential (PET-OMat) chose its cut and starting positions, from which r²SCAN relaxed it. A reconstruction may have been missed, and no other thickness was tried.", "The remaining notes are on the crystal's structure and ground state.", "Tm is calculated as trivalent, with its 4f electrons held in the core, so their moment and levels are left out. Its PAW file is pslibrary's, regenerated with an added f projector that was set by agreement with VASP.", "r²SCAN can give a metal moments that are too large, or that the real one lacks, and can choose the wrong order."], "structure": {"cell": {"a": 3.817, "c": 10.414}, "sites": [["Tm", "2a", 0, 0, 0], ["Fe", "4d", 0, 0.5, 0.25], ["Si", "4e", 0, 0, 0.3871]], "relaxed_in": "r²SCAN", "starting_structure": "a calculated one from the Materials Project", "slab": {"atoms": 30, "thickness_A": 10.8, "surface_cell": {"a": 3.82, "b": 11.09, "gamma": 90.0}}}, "values": {"surface_energy_J_per_m2": 2.06, "work_function_eV": 3.4, "tensile_surface_stress_averaged_over_directions_N_per_m": -0.1, "outer_atoms_move_out_from_slab_middle_A": {"Tm": -0.29}, "moment_within_spheres_of_topmost_atoms_μB": {"Fe": 2.44}, "their_moment_within_spheres_in_the_crystal_μB": {"Fe": 2.56}}, "ground_state": {"method": "r²SCAN", "program": "our DFT code", "energy_above_hull_meV_per_atom": 0, "magnetic_order_without_4f_moments": "ferromagnetic"}, "notes_on_the_results": {"notes": ["Another cut of this face gives 2.04 J/m², as the mean of its two sides."]}, "run_times": {"this_property": ["The learned potential PET-OMat, first guess at the structure, which DFT may not use (5 atoms): 7 s on 4 vCPUs (AMD EPYC).", "The learned potential PET-OMat, screening and relaxations of candidate slabs, 3 runs (at most 96 atoms): from 33 s (1 face) to 2.1 min (12 faces) on 16 vCPUs (AMD EPYC), summing to 4.0 min.", "Our DFT code, r²SCAN relaxation in a fixed cell, 5 runs (spin-polarised, cell with vacuum): from 46 s (30 atoms, 49 k-points, 5 steps) to 4.5 min (30 atoms, 40 k-points, 6 steps) on 16 vCPUs, summing to 12 min.", "Our DFT code, r²SCAN single point, 9 runs (spin-polarised): from 20 s (5 atoms, 2,925 k-points) to 4.4 min (30 atoms, 75 k-points, cell with vacuum) on 16 vCPUs, summing to 13 min.", "Our DFT code, r²SCAN single point (5 atoms, 2,730 k-points, spin-polarised): 4.4 min on 4 vCPUs (Intel Xeon).", "Together these used 8.1 vCPU-hours.", "These runs were for 5 cuts of its faces together."]}}